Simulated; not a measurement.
{"series": "Permittivity and gap: rock-salt MgO with 2 Be for Mg in 16 formula units, with its cations in a quasi-random order, as a (111) film under biaxial strain", "what_changes": "the strain", "about": "These values are gathered from the members' own records, and the series may have further members that aren't given here. A pair of members is compared in the methods that have both. The methods disagree on it if two put it in opposite orders, each by more than any stated margin, and it's otherwise too close to tell if one is within that margin. Signs are counted likewise. A percentage is null where the mean size is within the margin. Agreement between methods doesn't show that they're right.", "quantities": [{"quantity": "1000 over the static permittivity normal to the film", "methods_and_checks": ["DFT in VASP at 0 K, in small ordered cells, from structures that the learned potential PET-MAD proposed. Each functional has its own relaxations. Of the checks against measurements that bear on such cells, r²SCAN+rVV10 passed 2 and missed 2, as the members' records say. It missed the check of changes with doping and alloying. A doped cell is one arrangement in one shape of cell, either of which can decide the sign of a change. Measured films of about Mg₁₃Be₃O₁₆ have a permittivity of 18 (Lee and others), nearly twice MgO's, which this method misses: r²SCAN+rVV10 gives about 9.6, against MgO's 9.5."], "members": [{"member": "−2%", "note": "By formal charges, its ions' shifts give a polarisation in µC/cm² of 17.8 in r²SCAN+rVV10, 17.1 in PBEsol and 16.5 in the LDA.", "r²SCAN+rVV10": 108.6, "PBEsol": 101.5, "LDA": 104.8}, {"member": "−1%", "note": "By formal charges, its ions' shifts give a polarisation in µC/cm² of 18.9 in r²SCAN+rVV10, 18.3 in PBEsol and 17.7 in the LDA.", "r²SCAN+rVV10": 107.5, "PBEsol": 101.0, "LDA": 105.5}, {"member": "0%", "note": "By formal charges, its ions' shifts give a polarisation in µC/cm² of 19.7 in r²SCAN+rVV10, 19.2 in PBEsol and 18.8 in the LDA.", "r²SCAN+rVV10": 105.3, "PBEsol": 99.0, "LDA": 104.4}, {"member": "+1%", "note": "By formal charges, its ions' shifts give a polarisation in µC/cm² of 20.4 in r²SCAN+rVV10, 20 in PBEsol and 19.6 in the LDA.", "r²SCAN+rVV10": 102.3, "PBEsol": 96.1, "LDA": 102.1}, {"member": "+2%", "note": "By formal charges, its ions' shifts give a polarisation in µC/cm² of 21 in r²SCAN+rVV10, 20.7 in PBEsol and 20.4 in the LDA.", "r²SCAN+rVV10": 98.7, "PBEsol": 92.6, "LDA": 98.9}], "agreement": {"margin": 0.8, "all methods": {"on_each_member's_sign": {"agree": 5, "disagree": 0}, "on_each_pair's_order": {"agree": 8, "disagree": 0, "too_close_to_tell": 2}}, "PBEsol against r²SCAN+rVV10": {"on_each_member's_sign": {"agree": 5, "disagree": 0}, "on_each_pair's_order": {"agree": 9, "disagree": 0, "too_close_to_tell": 1}, "mean_difference": -6.44, "mean_absolute_difference_as_percent_of_the_mean_size": 6.2, "mean_absolute_difference_in_changes_between_members_as_percent_of_their_mean_size": 9.2}, "LDA against r²SCAN+rVV10": {"on_each_member's_sign": {"agree": 5, "disagree": 0}, "on_each_pair's_order": {"agree": 8, "disagree": 0, "too_close_to_tell": 2}, "mean_difference": -1.34, "mean_absolute_difference_as_percent_of_the_mean_size": 1.4, "mean_absolute_difference_in_changes_between_members_as_percent_of_their_mean_size": 39.2}}}, {"quantity": "1000 over the mean static permittivity", "methods_and_checks": ["DFT in VASP at 0 K, in small ordered cells, from structures that the learned potential PET-MAD proposed. Each functional has its own relaxations. Of the checks against measurements that bear on such cells, r²SCAN+rVV10 passed 2 and missed 2, as the members' records say. It missed the check of changes with doping and alloying. A doped cell is one arrangement in one shape of cell, either of which can decide the sign of a change. Measured films of about Mg₁₃Be₃O₁₆ have a permittivity of 18 (Lee and others), nearly twice MgO's, which this method misses: r²SCAN+rVV10 gives about 9.6, against MgO's 9.5."], "members": [{"member": "−2%", "note": "By formal charges, its ions' shifts give a polarisation in µC/cm² of 17.8 in r²SCAN+rVV10, 17.1 in PBEsol and 16.5 in the LDA.", "r²SCAN+rVV10": 105.4, "PBEsol": 98.0, "LDA": 100.8}, {"member": "−1%", "note": "By formal charges, its ions' shifts give a polarisation in µC/cm² of 18.9 in r²SCAN+rVV10, 18.3 in PBEsol and 17.7 in the LDA.", "r²SCAN+rVV10": 104.9, "PBEsol": 98.2, "LDA": 102.1}, {"member": "0%", "note": "By formal charges, its ions' shifts give a polarisation in µC/cm² of 19.7 in r²SCAN+rVV10, 19.2 in PBEsol and 18.8 in the LDA.", "r²SCAN+rVV10": 103.0, "PBEsol": 96.7, "LDA": 101.6}, {"member": "+1%", "note": "By formal charges, its ions' shifts give a polarisation in µC/cm² of 20.4 in r²SCAN+rVV10, 20 in PBEsol and 19.6 in the LDA.", "r²SCAN+rVV10": 100.3, "PBEsol": 94.1, "LDA": 99.7}, {"member": "+2%", "note": "By formal charges, its ions' shifts give a polarisation in µC/cm² of 21 in r²SCAN+rVV10, 20.7 in PBEsol and 20.4 in the LDA.", "r²SCAN+rVV10": 96.7, "PBEsol": 90.7, "LDA": 96.8}], "agreement": {"margin": 0.8, "all methods": {"on_each_member's_sign": {"agree": 5, "disagree": 0}, "on_each_pair's_order": {"agree": 7, "disagree": 0, "too_close_to_tell": 3}}, "PBEsol against r²SCAN+rVV10": {"on_each_member's_sign": {"agree": 5, "disagree": 0}, "on_each_pair's_order": {"agree": 9, "disagree": 0, "too_close_to_tell": 1}, "mean_difference": -6.52, "mean_absolute_difference_as_percent_of_the_mean_size": 6.4, "mean_absolute_difference_in_changes_between_members_as_percent_of_their_mean_size": 15.0}, "LDA against r²SCAN+rVV10": {"on_each_member's_sign": {"agree": 5, "disagree": 0}, "on_each_pair's_order": {"agree": 7, "disagree": 0, "too_close_to_tell": 3}, "mean_difference": -1.86, "mean_absolute_difference_as_percent_of_the_mean_size": 1.9, "mean_absolute_difference_in_changes_between_members_as_percent_of_their_mean_size": 52.7}}}, {"quantity": "the permittivity between fields of ±1 MV/cm normal to the film", "methods_and_checks": ["DFT in VASP at 0 K, in small ordered cells, from structures that the learned potential PET-MAD proposed. Each functional has its own relaxations. For such cells it has no check against measurements. A doped cell is one arrangement in one shape of cell, either of which can decide the sign of a change."], "members": [{"member": "−2%", "r²SCAN+rVV10": 9.21, "PBEsol": 9.86, "LDA": 9.55}, {"member": "−1%", "r²SCAN+rVV10": 9.3, "PBEsol": 9.9, "LDA": 9.49}, {"member": "0%", "r²SCAN+rVV10": 9.5, "PBEsol": 10.1, "LDA": 9.59}, {"member": "+1%", "r²SCAN+rVV10": 9.77, "PBEsol": 10.4, "LDA": 9.8}, {"member": "+2%", "r²SCAN+rVV10": 10.1, "PBEsol": 10.8, "LDA": 10.1}], "agreement": {"margin": 0.3, "all methods": {"on_each_member's_sign": {"agree": 5, "disagree": 0}, "on_each_pair's_order": {"agree": 4, "disagree": 0, "too_close_to_tell": 6}}, "PBEsol against r²SCAN+rVV10": {"on_each_member's_sign": {"agree": 5, "disagree": 0}, "on_each_pair's_order": {"agree": 6, "disagree": 0, "too_close_to_tell": 4}, "mean_difference": 0.636, "mean_absolute_difference_as_percent_of_the_mean_size": 6.6, "mean_absolute_difference_in_changes_between_members_as_percent_of_their_mean_size": 11.1}, "LDA against r²SCAN+rVV10": {"on_each_member's_sign": {"agree": 5, "disagree": 0}, "on_each_pair's_order": {"agree": 4, "disagree": 0, "too_close_to_tell": 6}, "mean_difference": 0.13, "mean_absolute_difference_as_percent_of_the_mean_size": 1.4, "mean_absolute_difference_in_changes_between_members_as_percent_of_their_mean_size": 37.3}}}, {"quantity": "the gap, in eV", "methods_and_checks": ["DFT in VASP at 0 K, in small ordered cells, from structures that the learned potential PET-MAD proposed. Each functional has its own relaxations, but for the hybrids and any G₀W₀, which are on the r²SCAN+rVV10 structures. Of the checks against measurements that bear on such cells, HSE06 passed 1 and missed none, as the members' records say. A doped cell is one arrangement in one shape of cell, either of which can decide the sign of a change."], "members": [{"member": "−2%", "r²SCAN+rVV10": 5.79, "PBEsol": 4.73, "LDA": 5.14, "HSE06": 6.73, "dielectric-dependent hybrid": 8.17}, {"member": "−1%", "r²SCAN+rVV10": 5.65, "PBEsol": 4.6, "LDA": 5.0, "HSE06": 6.59, "dielectric-dependent hybrid": 8.01}, {"member": "0%", "r²SCAN+rVV10": 5.5, "PBEsol": 4.46, "LDA": 4.85, "HSE06": 6.44, "dielectric-dependent hybrid": 7.84}, {"member": "+1%", "r²SCAN+rVV10": 5.33, "PBEsol": 4.3, "LDA": 4.67, "HSE06": 6.26, "dielectric-dependent hybrid": 7.65}, {"member": "+2%", "r²SCAN+rVV10": 5.14, "PBEsol": 4.12, "LDA": 4.48, "HSE06": 6.07, "dielectric-dependent hybrid": 7.44}], "agreement": {"margin": 0.02, "all methods": {"on_each_member's_sign": {"agree": 5, "disagree": 0}, "on_each_pair's_order": {"agree": 10, "disagree": 0}}, "PBEsol against r²SCAN+rVV10": {"on_each_member's_sign": {"agree": 5, "disagree": 0}, "on_each_pair's_order": {"agree": 10, "disagree": 0}, "mean_difference": -1.04, "mean_absolute_difference_as_percent_of_the_mean_size": 19.0, "mean_absolute_difference_in_changes_between_members_as_percent_of_their_mean_size": 6.2}, "LDA against r²SCAN+rVV10": {"on_each_member's_sign": {"agree": 5, "disagree": 0}, "on_each_pair's_order": {"agree": 10, "disagree": 0}, "mean_difference": -0.654, "mean_absolute_difference_as_percent_of_the_mean_size": 11.9, "mean_absolute_difference_in_changes_between_members_as_percent_of_their_mean_size": 1.9}, "HSE06 against r²SCAN+rVV10": {"on_each_member's_sign": {"agree": 5, "disagree": 0}, "on_each_pair's_order": {"agree": 10, "disagree": 0}, "mean_difference": 0.936, "mean_absolute_difference_as_percent_of_the_mean_size": 17.1, "mean_absolute_difference_in_changes_between_members_as_percent_of_their_mean_size": 1.9}, "dielectric-dependent hybrid against r²SCAN+rVV10": {"on_each_member's_sign": {"agree": 5, "disagree": 0}, "on_each_pair's_order": {"agree": 10, "disagree": 0}, "mean_difference": 2.34, "mean_absolute_difference_as_percent_of_the_mean_size": 42.7, "mean_absolute_difference_in_changes_between_members_as_percent_of_their_mean_size": 12.3}}}]}